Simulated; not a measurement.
{"formula": "Ag5Au2Zn", "space_group": "Pbam", "property": "plasma frequency and Fermi velocity", "method": {"name": "r²SCAN", "program": "The DFT code and BoltzTraP2 26.3.1", "known_error": "In our tests on 28 metals, its plasma frequencies missed the measured ones by 13% in the median and were mostly too high, most of all in the magnets Fe and FeSn, at 1.7 and 2.6 times the measured."}, "notes": ["BoltzTraP2 interpolated the bands from 13020 irreducible k-points. The sums over the Fermi surface are at 300 K, without spin–orbit coupling. The plasma frequency is Drude's, unscreened. All electrons are taken to have one mean free path λ, which isn't calculated. Correlations that make electrons heavier are left out."], "structure": {"cell": {"a": 5.779, "b": 11.534, "c": 4.058}, "sites": [["Ag", "2a", 0, 0, 0], ["Ag", "4g", 0.0207, 0.2531, 0], ["Ag", "4h", 0.2321, 0.8722, 0.5], ["Au", "4h", 0.2272, 0.618, 0.5], ["Zn", "2c", 0, 0.5, 0]], "relaxed_in": "r²SCAN", "starting_structure": "a calculated one from the Alexandria database"}, "values": {"plasma_frequency_eV": 7.57, "rms_fermi_velocity_1e5_m_per_s": 11.9, "resistivity_times_mean_free_path_1e-16_ohm_m2": 10.7, "lowest_plasma_frequency_eV": 7.2, "highest_plasma_frequency_eV": 8.12, "resistivity_times_mean_free_path_along_best_axis_1e-16_ohm_m2": 9.46, "resistivity_times_mean_free_path_along_worst_axis_1e-16_ohm_m2": 11.6}, "ground_state": {"method": "r²SCAN", "program": "dft", "energy_above_hull_meV_per_atom": 17, "magnetic_order": "none"}, "notes_on_the_results": {"notes": ["The plasma frequency is 8.12 eV along c, 7.37 along b and 7.20 along a, with a root mean square of 7.57. On their own k-mesh, these sums have 0.26 states per eV and atom at the Fermi level.", "The resistivity times λ is 9.46 × 10⁻¹⁶ Ω m² along c, 11.1 along b and 11.6 along a, with a harmonic mean of 10.7."]}, "run_times": {"this_property": ["r²SCAN single point with band energies, 52 runs (16 atoms, 180 k-points): from 22 s (bands at 534 k-points) to 2.0 min (bands at 320 k-points) on 16 vCPUs, summing to 46 min.", "BoltzTraP2, band interpolation and Boltzmann transport, 5 runs (16 atoms): from 17 s (8 bands, 60 irreducible k-points) to 57 s (7 bands, 2,376 irreducible k-points) on 4 vCPUs (AMD EPYC), summing to 2.3 min.", "BoltzTraP2, band interpolation and Boltzmann transport, 2 runs (16 atoms, 8 bands): 2.2 min (6,400 irreducible k-points) and 12 min (13,020 irreducible k-points) on 32 vCPUs.", "Together these used 20 vCPU-hours."]}}